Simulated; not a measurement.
{"material": "HfO2 with Al on 12.5% of the cation sites and compensating vacancies on 3.12% of the O sites, as a (001) film at -2% biaxial strain", "series": ["HfO2 with 2n Al on cation sites and n anion vacancies, in a cell of 32 formula units, as a (001) film at -2% strain: the number n changes", "Fluorite oxides with 4 Al on cation sites and 2 anion vacancies, in a cell of 32 formula units, as a (001) film at -2% strain: the host changes", "HfO2 with 4 Al on cation sites and 2 anion vacancies, in a cell of 32 formula units, as a (001) film: the strain changes", "HfO2 with 4 X on cation sites and 2 anion vacancies, in a cell of 32 formula units, as a (001) film at -2% strain: the element X changes"], "method": "Plane-wave PAW DFT in our DFT code, with static nuclei, in a neutral periodic cell of 32 formula units, Hf28Al4O62. Structures were searched with the learned potential PET-MAD, which also proposed the steps, and relaxed on r²SCAN+rVV10's forces at the k-point (¼, ¼, ¼). Values in r²SCAN, PBEsol and LDA are each relaxed again in that functional, on its own lattice, and HSE06's are single points on the r²SCAN+rVV10 structures. Energies, gaps and charges are taken on four k-points that include Γ, after a search for lower electronic states, which also tries spin in the main method, and in the others if the gap is narrow. A gap is between the last filled and the first empty level there, a defect's included. The smooth cutoff is centred at 570 eV, or 510 eV in HSE06. The film is a bulk cell with no surfaces, whose plane is held at this strain from the same composition's stress-free polar phase (positive is tensile). It can stretch and shear out of that plane. The polar phase's long axis is a, its polar and spacer layers alternate along b, and its polar axis is c. Space groups are those of the pure oxides. The starting state was tested for a plateau by relaxing its atoms further, towards 0.001 eV/Å, and then its cell if they moved, and any fall of over 0.5 meV per formula unit was kept. The reversed states and any minimum on a route weren't tested so. The cations are in one fixed quasi-random arrangement. Coordinations are Hoppe's effective ones, with their weighted bond lengths. The dopants' and vacancies' sites aren't searched again in the reversed state, so it can differ in energy. Uniform reversal is a climbing elastic band on which the rows of anions along c are held in step, as is the ions' net shift along a and b. The atoms are otherwise free. A barrier is its top over the starting state. That top wasn't tested for a second unstable direction, so a lower way may lie beside it. The polarisation is half the charge that a reversal moves along c, by Berry phases. Those phases, and the images' and the reversed state's energies, are at (¼, ¼, ¼). The steepest slope is the field along c at which the band's own path would run downhill throughout. Nothing is relaxed in a field, so it only estimates the intrinsic coercive field. Real films switch by nuclei and moving walls, at lower fields. The free path holds no atoms, and its barrier depends on the cell's size. It was searched with PET-MAD, on which its way between the saddles rests. The other methods have only the saddle that is highest in the main one.", "known_errors": ["The checks against measurements give mean differences, for r²SCAN+rVV10 unless another method is named. Our marks were set beforehand. A value's is in brackets, and changes between compositions or stresses have to be within 50% of their size, with 80% going the right way.", "The polarisation by the tetragonal route, against spontaneous ones inferred from Y-doped HfO2 films: 12% off on 3 values (mark 20%). This met our marks.", "That polarisation, against √3 times the remanent one of (111) HfO2 films with Ce, Y or Zr: 2.1 times as large on 5 values (mark 20%); the changes are 46% off; 2 of 2 go the right way. This missed our marks. A remanent value counts only the part of a film that is polar and switches.", "The steepest slope of a uniform reversal's energy against its polarisation, on the route where it's least, against the coercive fields along c of (111) HfO2 films with Ce, Y or Zr: 7.7 times as large on 5 values (mark 50%). This missed our marks. Films switch by nuclei and moving walls.", "Barriers have no measured values. Other dopants weren't checked, nor the effects of vacancies or strain.", "VASP's r²SCAN+rVV10 differs by 4% on 22 barriers (of 74 meV per formula unit on average).", "In undoped crystals, on 24 barriers (of 106 meV per formula unit on average), the differences from the RPA are 5% for r²SCAN+rVV10, 7% for r²SCAN, 5% for PBEsol, 9% for LDA and 12% for HSE06.", "The free path is searched twice, the second time harder, and the lower sound one is kept. ", "Our DFT code warns that the Berry phases' mesh is coarse, but 2×2×4 k-points changed 15 polarisations by 0.3% at most.", "Another quasi-random arrangement of the dopants changed 48 uniform barriers by 11% on average, and 37 meV per formula unit at most."], "doubts": ["Some of these results are doubtful; see the notes after them."], "starting_state": {"r²SCAN+rVV10": {"a_b_c_A": [5.143, 4.874, 5.082], "angles_deg": [90.6, 90.2, 90.0], "volume_per_cation_site_A3": 31.84, "by_element": {"Al": {"coordination": 5.0, "bond_A": 1.881, "bader_charge_e": 2.59}, "Hf": {"coordination": 6.5, "bond_A": 2.105, "bader_charge_e": 2.72}, "O": {"coordination": 3.2, "bond_A": 2.071, "bader_charge_e": -1.4}}, "mean_anion_shifts_from_fluorite_A": {"tetragonal_along_a": 0.349, "polar_along_c": 0.22, "antipolar_along_c": 0.283}, "mean_stress_in_the_plane_GPa": -8.3}, "gap_eV": {"r²SCAN+rVV10": 4.28, "HSE06": 5.44}}, "uniform_reversal": {"by the tetragonal structure": {"motion": "The threefold oxygens go back through their fluorite sites, and the same layers end polar.", "barrier_meV_per_formula_unit": null, "polarisation_uC_per_cm2": {"r²SCAN+rVV10": 39.7, "r²SCAN": 39.3, "PBEsol": 39.5}, "reversed_state's_energy_meV_per_formula_unit": {"r²SCAN+rVV10": 17.5, "r²SCAN": 16.9, "PBEsol": 14.5}, "no_field": "The r²SCAN+rVV10 band left this route.", "r²SCAN+rVV10": {"band": "It began as a straight one by the undistorted tetragonal structure, since a band by way of the relaxed tetragonal minimum was higher.", "anions'_mean_travel_against_the_cations_A": 0.402, "effective_charge_of_an_anion_over_that_travel_e": -2.02, "images": {"charge_switched_uC_per_cm2": [0.0, 11.3, 26.7, 44.6, 37.8, 33.1, 40.4, 43.6, 50.3, 56.8, 66.1, 73.3, 79.4], "energy_meV_per_formula_unit": [0.0, 16.8, 31.8, 27.6, 34.3, 39.0, 35.1, 29.6, 24.9, 22.4, 25.3, 20.7, 17.5], "largest_force_left_eV_per_A": 0.04}}, "top": {"r²SCAN+rVV10": {"a_b_c_A": [5.143, 4.874, 5.074], "angles_deg": [90.7, 89.9, 90.0], "volume_per_cation_site_A3": 31.79, "by_element": {"Al": {"bond_A": 1.83, "bader_charge_e": 2.59}, "Hf": {"coordination": 6.4, "bond_A": 2.107, "bader_charge_e": 2.72}, "O": {"coordination": 3.1, "bond_A": 2.064, "bader_charge_e": -1.4}}, "mean_anion_shifts_from_fluorite_A": {"tetragonal_along_a": 0.288, "polar_along_c": 0.047, "antipolar_along_c": 0.058}, "mean_stress_in_the_plane_GPa": -9.4}, "gap_eV": {"r²SCAN+rVV10": 4.77, "HSE06": 5.93}}}, "with the layers changing roles": {"motion": "The spacer layers turn polar as the polar ones turn into spacers. Halfway is the Pbcn structure, or the tetragonal one where the antipolar shift vanishes.", "barrier_meV_per_formula_unit": {"r²SCAN+rVV10": 18.3, "HSE06": 13.9}, "polarisation_uC_per_cm2": {"r²SCAN+rVV10": 35.1, "r²SCAN": 34.2, "PBEsol": 37.1}, "steepest_slope_as_a_field_there_and_back_MV_per_cm": {"r²SCAN+rVV10": [6.5, 6.8], "r²SCAN": [5.8, 7.3], "PBEsol": [5.9, 6.5]}, "reversed_state's_energy_meV_per_formula_unit": {"r²SCAN+rVV10": -26.5, "r²SCAN": -25.7, "PBEsol": -27.0}, "antipolar_shift_near_halfway_A": {"r²SCAN+rVV10": 0.12, "r²SCAN": 0.14, "PBEsol": 0.12}, "r²SCAN+rVV10": {"anions'_mean_travel_against_the_cations_A": 0.356, "effective_charge_of_an_anion_over_that_travel_e": -2.02, "images": {"charge_switched_uC_per_cm2": [0.0, 5.5, 12.2, 22.4, 27.9, 34.7, 39.3, 42.8, 47.9, 53.4, 58.2, 64.1, 70.1], "energy_meV_per_formula_unit": [0.0, 4.3, 12.6, 18.2, 17.4, 12.6, 8.2, 4.3, -1.6, -8.4, -14.7, -22.5, -26.5], "largest_force_left_eV_per_A": 0.03}}, "top": {"r²SCAN+rVV10": {"a_b_c_A": [5.143, 4.874, 5.088], "angles_deg": [90.7, 90.0, 90.0], "volume_per_cation_site_A3": 31.88, "by_element": {"Al": {"coordination": 5.0, "bond_A": 1.869, "bader_charge_e": 2.59}, "Hf": {"coordination": 6.3, "bond_A": 2.103, "bader_charge_e": 2.72}, "O": {"coordination": 3.1, "bond_A": 2.066, "bader_charge_e": -1.4}}, "mean_anion_shifts_from_fluorite_A": {"tetragonal_along_a": 0.31, "polar_along_c": 0.099, "antipolar_along_c": 0.169}, "mean_stress_in_the_plane_GPa": -8.5}, "gap_eV": {"r²SCAN+rVV10": 4.51, "HSE06": 5.65}}}, "across the cation planes": {"motion": "The threefold oxygens go on through a plane of cations, by the Pbcm structure. That moves charge the opposite way to the other two routes.", "barrier_meV_per_formula_unit": {"r²SCAN+rVV10": 158.1, "r²SCAN": 178.1, "PBEsol": 153.5, "LDA": 143.9, "HSE06": 188.1}, "polarisation_uC_per_cm2": {"r²SCAN+rVV10": 82.9, "r²SCAN": 84.1, "PBEsol": 82.3, "LDA": 82.3}, "steepest_slope_as_a_field_there_and_back_MV_per_cm": {"r²SCAN+rVV10": [18.0, 18.2], "r²SCAN": [19.5, 18.8], "PBEsol": [17.1], "LDA": [17.2, 18.5]}, "reversed_state's_energy_meV_per_formula_unit": {"r²SCAN+rVV10": 10.2, "r²SCAN": 14.2, "PBEsol": 10.6, "LDA": 9.5}, "r²SCAN+rVV10": {"anions'_mean_travel_against_the_cations_A": 0.849, "effective_charge_of_an_anion_over_that_travel_e": -2.0, "images": {"charge_switched_uC_per_cm2": [0.0, 8.2, 19.3, 31.8, 45.4, 61.2, 78.6, 93.6, 113.6, 130.5, 145.0, 157.4, 165.7], "energy_meV_per_formula_unit": [0.0, 10.8, 49.5, 82.8, 110.3, 134.9, 152.6, 158.0, 144.4, 110.4, 66.3, 24.4, 10.2], "largest_force_left_eV_per_A": 0.05}}, "top": {"r²SCAN+rVV10": {"a_b_c_A": [5.143, 4.874, 4.963], "angles_deg": [90.4, 90.2, 90.0], "volume_per_cation_site_A3": 31.1, "by_element": {"Al": {"coordination": 5.0, "bond_A": 1.914, "bader_charge_e": 2.59}, "Hf": {"coordination": 6.3, "bond_A": 2.109, "bader_charge_e": 2.71}, "O": {"coordination": 3.1, "bond_A": 2.069, "bader_charge_e": -1.39}}, "mean_anion_shifts_from_fluorite_A": {"tetragonal_along_a": 0.372, "polar_along_c": 0.683, "antipolar_along_c": 0.676}, "mean_stress_in_the_plane_GPa": -4.7}, "gap_eV": {"r²SCAN+rVV10": 3.61, "HSE06": 4.76}}}}, "easiest_uniform_route": {"r²SCAN+rVV10": "with the layers changing roles", "HSE06": "with the layers changing roles"}, "lowest_free_path_found": {"search": "PET-MAD relaxed 14 paths, towards 3 reversed states. The one that was kept, by its r²SCAN+rVV10 top, began as the route with the layers changing roles, taken as a moving front. It has 1 high summit in PET-MAD, of which r²SCAN+rVV10 refined 1.", "barrier_meV_per_formula_unit": {"r²SCAN+rVV10": 5.9, "r²SCAN": 6.1, "PBEsol": 5.2, "LDA": 1.5, "HSE06": 1.8}, "r²SCAN+rVV10": {"barrier_eV_per_cell": 0.19, "barrier_over_the_lowest_uniform_one": 0.32, "rows_of_oxygen_at_the_top": {"under a fifth of the way": 7, "on their way": 9, "over four fifths of the way": 0}}, "top": {"r²SCAN+rVV10": {"a_b_c_A": [5.143, 4.874, 5.096], "angles_deg": [91.1, 90.7, 90.0], "volume_per_cation_site_A3": 31.93, "by_element": {"Al": {"coordination": 4.9, "bond_A": 1.86, "bader_charge_e": 2.59}, "Hf": {"coordination": 6.4, "bond_A": 2.105, "bader_charge_e": 2.72}, "O": {"coordination": 3.1, "bond_A": 2.069, "bader_charge_e": -1.4}}, "mean_anion_shifts_from_fluorite_A": {"tetragonal_along_a": 0.321, "polar_along_c": 0.13, "antipolar_along_c": 0.195}, "mean_stress_in_the_plane_GPa": -8.0}, "gap_eV": {"r²SCAN+rVV10": 4.46, "HSE06": 5.61}}}, "changes": {"from": "HfO2 with Al on 12.5% of the cation sites and compensating vacancies on 3.12% of the O sites, as a (001) film at 0% biaxial strain", "the barrier to uniform reversal with the layers changing roles, in meV per formula unit": {"r²SCAN+rVV10": 1.9, "PBEsol": 1.0, "HSE06": 1.1, "methods_agree_on_the_sign": "too close to tell among these, but there is no value in LDA", "note": "In the other case a lower cell wasn't counted."}, "the barrier to uniform reversal across the cation planes, in meV per formula unit": {"r²SCAN+rVV10": -24.4, "HSE06": -28.2, "methods_agree_on_the_sign": "yes among these, but there is no value in r²SCAN, PBEsol and LDA", "note": "In the other case a lower cell wasn't counted. Its record lists a further doubt on this."}, "the barrier on the lowest free path found, in meV per formula unit": {"r²SCAN+rVV10": -1.7, "LDA": -4.8, "HSE06": 0.4, "methods_agree_on_the_sign": "too close to tell among these, but there is no value in r²SCAN and PBEsol", "note": "In the other case a lower cell wasn't counted, and HSE06's point may lie under its own top. Its record lists a further doubt on this."}, "the polarisation that reverses by the tetragonal structure, in μC/cm²": {"r²SCAN+rVV10": 6.3, "r²SCAN": 8.7, "PBEsol": 5.0, "methods_agree_on_the_sign": "yes among these, but there is no value in LDA", "note": "In the other case a lower cell wasn't counted. Its record lists a further doubt on this."}, "the polarisation that reverses across the cation planes, in μC/cm²": {"r²SCAN+rVV10": -4.1, "note": "In the other case a lower cell wasn't counted. Its record lists a further doubt on this."}}, "r²SCAN+rVV10_structure_at_the_top_with_the_layers_changing_roles": {"cell_A": [[10.285, 0.0, 0.0], [0.0, 9.747, 0.0], [-0.008, -0.121, 10.176]], "fractional_positions": {"Al": "0.0144 0.9840 0.0298; 0.2171 0.5057 0.2660; 0.5635 0.4781 0.4973; 0.4825 0.7635 0.7704", "Hf": "0.0208 0.0006 0.5069; 0.9820 0.2311 0.2443; 0.9816 0.2516 0.7484; 0.0051 0.4953 0.0114; 0.0104 0.4988 0.5035; 0.9851 0.7407 0.2551; 0.9936 0.7598 0.7704; 0.2413 0.0157 0.2539; 0.2630 0.9850 0.7548; 0.2625 0.2699 0.0363; 0.2619 0.2582 0.5099; 0.2336 0.4873 0.7713; 0.2534 0.7482 0.0034; 0.2547 0.7426 0.4895; 0.4936 0.0110 0.0182; 0.5149 0.9903 0.5129; 0.4934 0.2693 0.2742; 0.4864 0.2514 0.7590; 0.5136 0.5231 0.9889; 0.4825 0.7324 0.2549; 0.7277 0.0022 0.2493; 0.7334 0.0004 0.7634; 0.7553 0.2394 0.9974; 0.7646 0.2300 0.4984; 0.7346 0.5079 0.2440; 0.7417 0.5051 0.7516; 0.7592 0.7539 0.0017; 0.7670 0.7462 0.5145", "O": "0.1321 0.1271 0.1119; 0.1088 0.1438 0.3845; 0.1462 0.1328 0.6629; 0.0905 0.3859 0.1618; 0.1762 0.4050 0.4123; 0.0883 0.3883 0.6540; 0.1359 0.3527 0.9021; 0.1473 0.6282 0.1335; 0.0966 0.6363 0.3821; 0.1820 0.6135 0.6244; 0.1079 0.6274 0.8859; 0.0801 0.8889 0.1612; 0.1708 0.8997 0.4014; 0.1069 0.8748 0.6472; 0.1484 0.9144 0.9074; 0.3894 0.1404 0.1419; 0.3577 0.1254 0.3858; 0.3980 0.1031 0.6406; 0.3343 0.1290 0.8916; 0.3310 0.3856 0.1855; 0.4312 0.3719 0.4366; 0.3377 0.3585 0.6668; 0.3926 0.3794 0.9098; 0.3958 0.6413 0.0972; 0.3324 0.6238 0.3469; 0.3616 0.6332 0.8468; 0.3319 0.8840 0.1352; 0.4138 0.8586 0.4019; 0.3571 0.8250 0.6509; 0.4074 0.8778 0.8889; 0.6388 0.1461 0.1362; 0.6063 0.1285 0.3886; 0.6465 0.1292 0.6368; 0.5961 0.1422 0.8890; 0.5786 0.4034 0.1484; 0.6723 0.3769 0.3921; 0.5873 0.3847 0.6518; 0.6541 0.3962 0.8995; 0.6405 0.6434 0.1215; 0.5906 0.6111 0.3689; 0.6481 0.6098 0.6042; 0.6055 0.6575 0.8599; 0.5701 0.8990 0.1668; 0.6692 0.8853 0.4121; 0.5927 0.8715 0.6681; 0.6635 0.9121 0.9283; 0.8892 0.0959 0.1104; 0.8601 0.1036 0.3672; 0.8979 0.1178 0.6161; 0.8618 0.1251 0.8645; 0.8373 0.3516 0.1491; 0.9219 0.3472 0.4022; 0.8407 0.3627 0.6440; 0.8949 0.3738 0.8936; 0.8885 0.6070 0.1287; 0.8482 0.6086 0.3821; 0.9101 0.6235 0.6349; 0.8561 0.6270 0.8764; 0.8233 0.8431 0.1739; 0.9250 0.8496 0.4195; 0.8463 0.8643 0.6682; 0.9167 0.8701 0.9264"}}, "notes_on_the_results": {"doubts": ["Of two searches for the stress-free polar phase, before any neutral vacancy was added, the less distorted cell was kept, which lay 17% of the way to another phase or variant. The other, at 26%, was 27 meV per formula unit lower in r²SCAN+rVV10.", "In LDA, the reversed state of the route by the tetragonal structure relaxed to a structure nearer to the tetragonal phase. It ended 0.33 Å rms from the pure tetragonal phase, with 3 atoms over 0.7 Å from its sites, and 17% of the way to the polar phase.", "In r²SCAN+rVV10 the band by the tetragonal structure doubles back, so its top (38.9 meV per formula unit) isn't counted as this route's barrier, and nor are the other methods'.", "In LDA, the reversed state of the route with the layers changing roles distorted past our own limits for counting it as that phase, or changed its variant. It ended 0.39 Å rms from the pure polar phase, with 8 atoms over 0.7 Å from its sites, and 49% of the way to the tetragonal phase.", "On the free path HSE06 has only a point at the r²SCAN+rVV10 top, and is much lower there. Its own top may lie elsewhere on that path and be higher."]}, "run_times": ["tighter r²SCAN+rVV10 relaxations of the phases in our DFT code, 7 runs (94 atoms): 67 to 219 s each on 8 vCPUs (AMD EPYC 9755, Intel Xeon).", "one route's r²SCAN+rVV10 relaxations and elastic bands in our DFT code, with starts and steps from PET-MAD, 4 runs (94 atoms): 1,118 to 1,295 s each on 8 vCPUs (AMD EPYC 9755, Intel Xeon 6975P-C).", "a search for paths with PET-MAD, and its r²SCAN+rVV10 saddles in our DFT code, 2 runs (94 atoms): 1,305 to 1,365 s each on 16 vCPUs (Intel Xeon 6975P-C).", "r²SCAN+rVV10 single points in our DFT code, with a search for lower electronic states and Bader charges (94 atoms): 2,244 s on 8 vCPUs (AMD EPYC 9755).", "the phases, bands and saddle relaxed again in r²SCAN, in our DFT code, with steps from PET-MAD (94 atoms): 2,717 s on 8 vCPUs (AMD EPYC 9755).", "tighter r²SCAN relaxations of the phases in our DFT code (94 atoms): 350 s on 8 vCPUs (AMD EPYC 9755).", "r²SCAN single points in our DFT code, with a search for lower electronic states (94 atoms): 932 s on 8 vCPUs (AMD EPYC 9755).", "the phases, bands and saddle relaxed again in PBEsol, in our DFT code, with steps from PET-MAD (94 atoms): 3,243 s on 8 vCPUs (AMD EPYC 9755).", "tighter PBEsol relaxations of the phases in our DFT code (94 atoms): 284 s on 8 vCPUs (AMD EPYC 9755).", "PBEsol single points in our DFT code, with a search for lower electronic states (94 atoms): 317 s on 8 vCPUs (AMD EPYC 9755).", "the phases, bands and saddle relaxed again in LDA, in our DFT code, with steps from PET-MAD (94 atoms): 1,624 s on 8 vCPUs (AMD EPYC 9755).", "tighter LDA relaxations of the phases in our DFT code (94 atoms): 201 s on 8 vCPUs (AMD EPYC 9755).", "LDA single points in our DFT code, with a search for lower electronic states (94 atoms): 136 s on 8 vCPUs (AMD EPYC 9755).", "HSE06 single points in our DFT code, with a search for lower electronic states (94 atoms): 96 s on one H100.", "r²SCAN+rVV10 single points in our DFT code, with a search for lower electronic states and Berry phases (94 atoms): 3,231 s on 8 vCPUs (AMD EPYC 9755).", "r²SCAN single points in our DFT code, with a search for lower electronic states and Berry phases (94 atoms): 1,588 s on 8 vCPUs (AMD EPYC).", "PBEsol single points in our DFT code, with a search for lower electronic states and Berry phases (94 atoms): 1,078 s on 8 vCPUs (AMD EPYC 9755).", "LDA single points in our DFT code, with a search for lower electronic states and Berry phases (94 atoms): 192 s on 8 vCPUs (AMD EPYC 9755)."]}